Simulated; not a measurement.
{"formula": "Zr3Au4Sn4", "space_group": "I-42m", "property": "band gap", "method": {"name": "HSE06, without phonons or spin–orbit coupling, but for the values that name the coupling", "program": "dft", "known_error": "In our tests on 27 semiconductors to which it gave under 1 eV, HSE06 missed the measured gap by 0.2 eV on average."}, "notes": ["The change that spin–orbit coupling makes to the gap is from HSE06 made self-consistent with it.", "Coordinates of k are in the reciprocal axes of the conventional cell."], "values": {"band_gap_eV": 0.59, "gap_type": "indirect", "valence_top_at": "zone-boundary point k = (0.5, 0.5, 0)", "conduction_bottom_at": "zone-boundary point k = (0, 0, 1)", "least_direct_gap_eV": 1.16, "least_direct_gap_at": "zone-boundary point k = (0, 0, 1)", "band_gap_with_spin_orbit_eV": 0.58, "least_direct_gap_with_spin_orbit_eV": 1.08}, "structure": {"cell": {"a": 6.448, "c": 12.866}, "sites": [["Zr", "2a", 0, 0, 0], ["Zr", "4d", 0, 0.5, 0.25], ["Au", "8i", 0.2394, 0.2394, 0.1274], ["Sn", "4c", 0, 0.5, 0], ["Sn", "4e", 0, 0, 0.2651]], "relaxed_in": "r²SCAN", "starting_structure": "a calculated one from the Open Quantum Materials Database"}, "ground_state": {"method": "r²SCAN", "program": "dft", "energy_above_hull_meV_per_atom": 0, "band_gap_eV": 0.5, "band_gap_with_spin_orbit_eV": 0.48, "magnetic_order": "none"}, "run_times": {"this_property": ["HSE06 single point with band energies (11 atoms, 75 k-points, bands at 6 k-points): 39 s on 16 vCPUs (AMD EPYC).", "HSE06 single point (11 atoms, 16 k-points): 10 s on 16 vCPUs (AMD EPYC).", "HSE06+SOC single point (11 atoms, 16 k-points): 51 s on 16 vCPUs (AMD EPYC).", "Together these used 27 vCPU-minutes."]}}